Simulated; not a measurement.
{"formula": "ScNi3Si2", "space_group": "C2/m", "property": "magnetic ground state among collinear orders", "method": {"name": "r²SCAN", "program": "dft", "known_error": "On metals of V to Ni other than oxides and halides in our tests, it told rightly whether a magnet has a net moment or is an antiferromagnet in 82 of 96, made strong magnets' net moments 14% too large on average, and gave moments to 13 of 22 that have no magnetic order. Its competing phases and elements may have used any of our builds. Put on one zero, their energies agreed within 0.13 meV per atom in nine of ten, but about one magnetic run in fifty ended in another state."}, "notes": ["The moments are spins alone, and a site's is that within a sphere whose radius is about 0.4 of its atom's shortest bond.", "A label such as Sc1 counts that element's sites, in the structure's order.", "The polarisation is averaged over about 0.1 eV.", "Moments that are too large can reverse the polarisation's sign, as they do in iron.", "In our tests r²SCAN made most magnetic metals' net moments too large, a few by over half. A weak moment can be several times too large, and even a large one may not be real."], "caution": "Some of these results are doubtful; see the notes after them.", "values": {"magnetic_order": "ferromagnetic", "kind_of_order_is_decided_in_this_method": false, "net_moment_μB_per_formula_unit": 0.23, "magnetisation_T": 0.034, "site_moments_μB": {"Sc1": 0.03, "Ni1": 0.17, "Ni2": 0.17, "Ni5": 0.06}, "spin_polarisation_at_fermi_level_percent": 5, "list_of_orders": [{"order": "parallel spins", "energy_meV_per_magnetic_atom": 0}, {"order": "no moments", "energy_meV_per_magnetic_atom": 4.2}]}, "structure": {"cell": {"a": 14.938, "b": 3.65, "c": 9.024, "beta": 108.02}, "sites": [["Sc", "2a", 0, 0, 0], ["Sc", "4i", 0.1556, 0, 0.6962], ["Ni", "2d", 0, 0.5, 0.5], ["Ni", "4i", 0.0437, 0, 0.3369], ["Ni", "4i", 0.2159, 0, 0.3924], ["Ni", "4i", 0.3202, 0, 0.0308], ["Ni", "4i", 0.38, 0, 0.8015], ["Si", "4i", 0.199, 0, 0.133], ["Si", "4i", 0.3616, 0, 0.5461], ["Si", "4i", 0.463, 0, 0.2203]], "relaxed_in": "r²SCAN", "starting_structure": "a calculated one from the Alexandria database"}, "ground_state": {"method": "r²SCAN", "program": "dft", "energy_above_hull_meV_per_atom": 7}, "notes_on_the_results": {"notes": ["By their coarse meshes of k-points, the list's energies can be several meV off.", "The magnetic order is undecided, since the lowest states are too close to rank with confidence. The values are for one of them. DFT often gives a metal weak moments that the real one lacks, so this one's may not be real.", "This is the lowest state found from eight collinear starts. The list's distances and energies, per magnetic atom, are from rougher runs with fewer k-points, on the structure relaxed from parallel spins. With the two compared states relaxed and with the full k-points, the best other state lies 3.3 meV per magnetic atom higher. The atoms that count as magnetic here are 1/3 of the Ni."]}}